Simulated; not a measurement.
{"formula": "Ti(SeO3)2", "space_group": "R3", "property": "orbital make-up of the electronic states", "method": {"name": "r²SCAN+rVV10, with Löwdin's projections of the states", "program": "our DFT code", "known_error": "In our tests on 61 crystals, our DFT code and VASP agreed within 0.05 eV on a centre and 1 point on a share nine times in ten, but another choice of orbitals often changes a share by 10 to 60% of itself, and typically moves a centre by 0.1 eV, or by 0.3 for an early metal's d and 0.7 for a metal's p."}, "notes": ["Our DFT code projects the states on free atoms' orbitals, made orthogonal by Löwdin's method, and our own script averages over energy, so counts and shares are approximate.", "A shell's centre is the mean energy of the middle 80% of its filled states, over all its element's atoms, and its marks are the means around their 10% and 90% points. Its count includes its share of the bonds, so a formally empty shell has one too.", "What a shell has below the lowest energy that is counted, as in the 2s bands of N, O and F, is left out, so its count can be short.", "Energies are from the valence-band top, and states are counted down to −12 eV. A shell may have gaps between its marks, so its centre is a mean and needn't be a level. Weight in a distant band can pull a mark far out, and the centre too.", "The shares of the highest filled and the lowest empty state are means over any states that are degenerate with them. Those within 0.3 eV can differ, since a flatter band nearby can outweigh that state.", "The rest of the states lies in shells that aren't named, such as most elements' outer s, or in no orbital, as between the atoms. Most metals' empty p shells aren't projected on, so their neighbours' counts and shares take in part of that weight.", "These states are calculated without spin–orbit coupling, which would split Se 4p.", "The remaining notes are on the crystal's structure and ground state.", "The gap in r²SCAN+rVV10 is typically 20 to 30% too narrow, by our tests."], "structure": {"cell": {"a": 4.898, "c": 18.217}, "sites": [["Ti", "3a", 0, 0, 0], ["Se", "3a", 0, 0, 0.2298], ["Se", "3a", 0, 0, 0.4374], ["O", "9b", -0.0028, 0.6295, 0.6025], ["O", "9b", -0.0026, 0.3684, 0.7314]], "relaxed_in": "r²SCAN+rVV10", "starting_structure": "a calculated one from the Alexandria database"}, "values": {"filled_shells": {"Ti 3d": {"electrons_per_atom": 2.0, "centre_eV": -3.82, "lower_mark_eV": -7.5, "upper_mark_eV": -1.5}, "Se 4p": {"electrons_per_atom": 2.1, "centre_eV": -5.18, "lower_mark_eV": -6.6, "upper_mark_eV": -1.7}, "O 2p": {"electrons_per_atom": 4.8, "centre_eV": -3.03, "lower_mark_eV": -6.7, "upper_mark_eV": -1.0}}, "shares_within_0.3_eV_of_the_valence_band_top_percent": {"O 2p": 77, "Se 4p": 9, "Ti 3d": 2, "the rest": 12}, "shares_within_0.3_eV_of_the_conduction_band_bottom_percent": {"Ti 3d": 75, "O 2p": 12, "Se 4p": 8, "the rest": 5}, "shares_of_the_highest_filled_state_percent": {"O 2p": 78, "Se 4p": 11, "the rest": 12}, "shares_of_the_lowest_empty_state_percent": {"Ti 3d": 73, "O 2p": 11, "Se 4p": 11, "the rest": 6}}, "ground_state": {"method": "r²SCAN+rVV10", "program": "our DFT code", "energy_above_hull_meV_per_atom": 64, "magnetic_order": "none"}, "notes_on_the_results": {"notes": ["The remaining notes are on the crystal's structure and ground state.", "The crystal lies 64 meV per atom above another structure of this formula, a measured one (COD 1530271) in space group P2_1/c."]}, "run_times": {"this_property": ["Our DFT code, r²SCAN+rVV10 single point with density of states (9 atoms, 6×6×6 k-mesh, 14×14×14 k-mesh for the density of states): 29 s on 16 vCPUs (AMD EPYC)."]}}